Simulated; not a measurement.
{"formula": "YbIrSn", "space_group": "P-62m", "property": "relaxed structure and formation energy", "method": {"name": "r²SCAN", "program": "our DFT code", "known_error": "On alloys and other crystals with few anions or none in our tests, it missed measured formation enthalpies by 0.05 eV per atom and volumes by 1.5% on average."}, "notes": ["A learned potential took the relaxation's first steps, and DFT finished it. No distortion of lower symmetry was looked for, except any that an order of spins or orbitals brings, so the crystal may be unstable against one.", "The hull is built from a list of measured and predicted phases of these elements, in the same method. Most of those were relaxed by a learned potential and then loosely by DFT, which in a few left the potential's cell as it was.", "In our tests the cohesive energies of 22 transition metals missed by 0.4 eV per atom on average, and a compound carries its elements' errors in proportion.", "The states at the Fermi level are averaged over about 0.1 eV.", "A label such as Ir1 counts that element's sites, in the structure's order.", "The formation energy is relative to fcc Yb, fcc Ir and grey Sn.", "A real form can lie above another if it is made at high pressure or temperature. DFT can also misrank two forms, as r²SCAN puts rutile above anatase, and hcp Co above bcc.", "r²SCAN binds trivalent Yb too weakly, by about 0.6 eV for each Yb atom beyond its usual error, and divalent YbCl₂ by 0.4, in our tests against measurement. It also puts Yb's filled 4f levels too high, which narrows the gap of a compound of divalent Yb or closes it. r²SCAN puts grey tin, the reference for Sn, about 0.1 eV per atom too far below white tin, the metal (against the real difference in Mehl et al., arXiv:2010.07168). So a metal's formation energy can be about 0.1 eV too high for each Sn atom, as our fit to measured intermetallics also finds, with a wide scatter. That changes its energy above the hull only where elemental Sn is a competing phase."], "values": {"formation_energy_eV_per_atom": -0.764, "energy_above_hull_meV_per_atom": 7, "cohesive_energy_eV_per_atom": 4.9, "band_gap_eV": 0.0, "states_at_fermi_level_per_eV_per_atom": 0.93, "unenhanced_sommerfeld_coefficient_mJ_per_K2_per_mol_of_atoms": 2.2, "density_g_per_cm3": 12.86, "volume_Å3_per_atom": 20.83, "magnetic_order": "none", "list_of_orders": [{"order": "no moments", "energy_meV_per_magnetic_atom": 0}, {"order": "parallel spins on Yb with the smaller Yb opposed (0.2 μB on only 1/3 of the Yb)", "energy_meV_per_magnetic_atom": 0.6}, {"order": "spins opposed in 2/3 of the Yb–Yb pairs at 3.83 Å, all at 4.05 Å and 2/3 at 5.17 Å (0.2 μB on Yb)", "energy_meV_per_magnetic_atom": 0.6}, {"order": "spins opposed in 2/3 of the Yb–Yb pairs at 3.83 Å, all at 4.05 Å and none at 5.17 Å (0.2 μB on Yb)", "energy_meV_per_magnetic_atom": 0.7}], "formation_energy_with_spin_orbit_eV_per_atom": -0.778, "band_gap_with_spin_orbit_eV": 0.0, "states_at_fermi_level_with_spin_orbit_per_eV_per_atom": null, "dimensions_of_bonding": 3, "is_polar": false, "nearest_neighbours_Å": {"Ir–Sn": 2.75, "Yb–Ir": 2.98}, "neighbours": {"Yb": "5 Ir (1 at 2.98 and 4 at 3.00 Å) and 6 Sn (2 at 3.17 and 4 at 3.31 Å)", "Ir1": "6 Sn at 2.77 Å and 3 Yb at 2.98 Å", "Ir2": "3 Sn at 2.75 Å and 6 Yb at 3.00 Å", "Sn": "4 Ir (2 at 2.75 and 2 at 2.77 Å), 6 Yb (2 at 3.17 and 4 at 3.31 Å) and 2 Sn at 3.27 Å"}, "shortest_distances_of_other_pairs_Å": {"Yb–Yb": 3.83}, "lowest_mixture_of_other_formulas": [{"formula": "Yb2Ir2Sn", "space_group": "C2/c", "share_of_atoms": 0.556, "formation_energy_eV_per_atom": -0.789, "structure_is_from": "OQMD"}, {"formula": "YbIrSn2", "space_group": "Cmcm", "share_of_atoms": 0.444, "formation_energy_eV_per_atom": -0.666, "structure_is_by_analogy": true}], "energy_above_that_mixture_meV_per_atom": -30}, "structure": {"cell": {"a": 7.309, "c": 4.052}, "sites": [["Yb", "3f", 0.4082, 0, 0], ["Ir", "1a", 0, 0, 0], ["Ir", "2d", "1/3", "2/3", 0.5], ["Sn", "3g", 0.7418, 0, 0.5]], "relaxed_in": "r²SCAN", "before_relaxation": {"source": "a calculated one from the Materials Project", "space_group": "P-62m", "cell": {"a": 7.299, "c": 4.189}, "sites": [["Yb", "3f", 0.4078, 0, 0], ["Ir", "1a", 0, 0, 0], ["Ir", "2d", "1/3", "2/3", 0.5], ["Sn", "3g", 0.7416, 0, 0.5]]}}, "notes_on_the_results": {"notes": ["The values with spin–orbit coupling rest on a further run, with no atom moved. All the others leave it out. In our tests on six compounds, our DFT code and VASP differed by 0.01 eV per atom on average in the coupling's effect on the formation energy. The states vary steeply with energy near the Fermi level, so their average can be far from the density at that level itself.", "The crystal lies 7 meV per atom above another structure of this formula, one built by analogy with a form of YIrSn, in space group Pnma. That structure has a formation energy of −0.771 eV per atom and 21.0 Å³ per atom, and is listed with 12 atoms in its primitive cell. On its own mesh of k-points, that structure's gap is zero in r²SCAN.", "The relaxed crystal is itself among the listed phases, one from the Materials Project, and the Materials Project or the COD lists a sample in its space group.", "This is the lowest state found from eight collinear starts. The list's distances and energies, per Yb, are from rougher runs with fewer k-points, on the structure relaxed from parallel spins. The list leaves out further states, from +0.9 up."]}, "run_times": {"relaxation_and_ground_state": ["Our DFT code, r²SCAN single point, 12 runs: from 19 s (9 atoms, 225 k-points, light settings) to 9.4 min (9 atoms, 588 k-points, spin-polarised) on 4 vCPUs (AMD EPYC), summing to 31 min.", "Our DFT code, r²SCAN single point, 7 runs (spin-polarised): from 84 s (18 atoms, 180 k-points, light settings) to 13 min (9 atoms, 588 k-points) on 16 vCPUs, summing to 43 min.", "Our DFT code, r²SCAN relaxation, 2 runs (9 atoms, 225 k-points, spin-polarised, 7 steps): 5.8 to 12 min each on 16 vCPUs.", "Our DFT code, r²SCAN relaxation (9 atoms, 225 k-points, 2 steps): 49 s on 4 vCPUs (AMD EPYC).", "Our DFT code, r²SCAN single point with band energies (9 atoms, 360 k-points, bands at 120 k-points): 27 s on 16 vCPUs (AMD EPYC).", "Our DFT code, r²SCAN single point with density of states (9 atoms, 112 k-points, 896-point k-mesh for the density of states): 44 s on 4 vCPUs (AMD EPYC).", "Our DFT code, r²SCAN+SOC single point with density of states (9 atoms, 112 k-points, 896-point k-mesh for the density of states): 96 s on 16 vCPUs (AMD EPYC).", "Together these used 19 vCPU-hours."]}}